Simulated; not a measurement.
{"formula": "ZnSnAsP", "space_group": "Cc", "property": "piezoelectric response", "method": {"name": "r²SCAN, from the Berry phases and stresses of strained cells, the Born charges and the vibrations at Γ, at 0 K", "program": "dft", "known_error": "In our tests of r²SCAN on three crystals like wurtzite, d₃₃ was 2 to 20% from the measured one, and a soft crystal's coefficients, or those whose electrons' and atoms' parts largely cancel, can be much further off."}, "notes": ["The coefficients are the independent ones of one domain, in Voigt's notation, with x along a and y in the plane of a and b. e is for a held strain, and d for a free crystal.", "The values leave out spin–orbit coupling."], "caution": "Some of these results are doubtful; see the notes after them.", "values": {"largest_longitudinal_e_C_per_m2": 0.12, "largest_longitudinal_d_pC_per_N": 1.0, "largest_shear_d_pC_per_N": 1.4, "size_of_hydrostatic_d_pC_per_N": 0.7, "largest_longitudinal_g_mV_m_per_N": 7.9, "largest_thickness_coupling_k2_percent": 0.1, "largest_shear_thickness_coupling_k2_percent": 0.1, "largest_clamped_film_e31f_C_per_m2": 0.09, "largest_harvesting_figure_GPa": 0.1, "e_C_per_m2": {"e11": -0.06, "e12": -0.03, "e13": -0.04, "e15": 0.06, "e24": -0.06, "e26": 0.02, "e31": 0.06, "e32": -0.05, "e33": 0.0, "e35": -0.01}, "d_pC_per_N": {"d11": -0.4, "d12": -0.1, "d13": -0.1, "d15": 1.2, "d24": -1.2, "d26": 0.8, "d31": 0.6, "d32": -0.5, "d33": 0.0, "d35": -0.2}, "elastic_constants_GPa": {"C11": 128, "C12": 25.1, "C13": 50.2, "C22": 128, "C23": 50.3, "C33": 105, "C44": 51.8, "C55": 51.8, "C66": 26.1, "C15": 0.0, "C25": 0.2, "C35": 0.2, "C46": 0.1}}, "structure": {"cell": {"a": 8.142, "b": 8.142, "c": 7.057, "beta": 125.21}, "sites": [["Zn", "4a", 0, 0.1351, 0], ["Sn", "4a", 0.0123, 0.3784, 0.5003], ["As", "4a", 0.1202, 0.1117, 0.7502], ["P", "4a", 0.1429, 0.3656, 0.2503]], "relaxed_in": "r²SCAN", "starting_structure": "a calculated one from the Open Quantum Materials Database"}, "ground_state": {"method": "r²SCAN", "program": "dft", "energy_above_hull_meV_per_atom": 2, "magnetic_order": "none"}, "notes_on_the_results": {"notes": ["The longitudinal e is largest in size along (x, y, z) = (−0.86, 0.00, 0.52), at +0.12 C/m². Of that, +0.82 comes from the electrons with the atoms held, and −0.70 from the atoms' shifts.", "A plate's most nearly longitudinal thickness vibration has a coupling k² of up to 0.1%, with the plate's normal along (x, y, z) = (−0.87, 0.00, 0.49). Along it, the static permittivity with the cell held is 14.4, and the stiffness against stretching is 136 GPa. A shear thickness vibration's k² is up to 0.1%, with the normal along (x, y, z) = (−0.53, 0.49, 0.69). Its motion is along (x, y, z) = (0.69, 0.72, 0.02), with an e of 0.07 C/m² in size and a stiffness at zero field of 51.6 GPa. The static permittivity along that normal is 14.4.", "In a film that its substrate holds in the plane, the transverse coefficient e₃₁,f, which is the charge on its faces for a stretch in the plane, is up to 0.09 C/m² in size, with the film's normal along (x, y, z) = (0.67, 0.74, 0.00). With that normal, e₃₁,f is −0.09 C/m² for a stretch along (x, y, z) = (−0.56, 0.51, 0.65), against +0.03 for one across that. Of the −0.09, −0.67 comes from the electrons with the atoms held, and +0.58 from the atoms' shifts. The harvesting figure e₃₁,f²/ε is up to 0.1 GPa, with the normal along (x, y, z) = (0.67, 0.74, 0.00), where the film's relative permittivity is 14.1.", "In size, the largest longitudinal d is 1.0 pC/N, along (x, y, z) = (−0.85, 0.00, 0.52). The largest voltage coefficient g of a plate with electrodes on its faces, which is d over the free crystal's permittivity, both along its normal, is 7.9 mV m/N, along (x, y, z) = (−0.85, 0.00, 0.52). The largest shear coefficient of any cut is 1.4 pC/N in size, with the field along b, and the shear in a plane that contains the field. The hydrostatic coefficient, which is the polarisation that an equal pressure on all sides gives, is 0.7 pC/N in size.", "The electrons' and the atoms' parts largely cancel, so e and the figures that follow from it are rough.", "The remaining notes are on the crystal's structure and ground state.", "At its size, the gap in r²SCAN is typically 20 to 40% too narrow, by our tests, and can be under half the real one."]}, "run_times": {"this_property": ["r²SCAN DFPT Γ-point phonons, permittivity and Born charges with their ground state (8 atoms, 200 k-points, further k-points of its own for the field's response): 3.6 min on 16 vCPUs (AMD EPYC).", "r²SCAN single point with Berry-phase polarisation, 9 runs (8 atoms, 448 k-points): 34 to 65 s each on 16 vCPUs (AMD EPYC), summing to 7.2 min.", "Together these used 2.9 vCPU-hours."]}}